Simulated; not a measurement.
{"series": "added S (1 for each (1×1) cell), on bare bcc (110) faces of the class: metal", "what_changes": "the material, and with it the slab's cell and thickness", "about": "These values are gathered from the members' own records, and the series may have further members that aren't given here. A pair of members is compared in the methods that have both. The methods disagree on it if two put it in opposite orders, each by more than any stated margin, and it's otherwise too close to tell if one is within that margin. Signs are counted likewise. A percentage is null where the mean size is within the margin. Agreement between methods doesn't show that they're right.", "quantities": [{"quantity": "the mean energy of 1/2 S₂(g) → S(surface), in eV", "methods_and_checks": ["r²SCAN+rVV10, on the lowest structures that a search on learned potentials and DFT's relaxations found. A mean or a change counts from the starting surface. RPBE and rev-vdW-DF2 are single points on the r²SCAN+rVV10 structures and lattice, and of those only rev-vdW-DF2 has dispersion. The cell keeps the untreated lattice, so a modified layer can be strained. Energies have no zero-point, thermal or spin–orbit terms, and none is a barrier. Against measurements, r²SCAN+rVV10 overbound atoms on metals by a mean 12% of their bonds (28% for halogens), where RPBE erred by 5%, and its shifts of levels were off by 38%. Both missed our marks."], "members": [{"member": "bare Mo(110), at 14.3 per nm²", "note": "Back bonds broken in the cell: 9. Added atoms that lie beneath a neighbour: 4. Atoms other than H, N, O, S and halogens that lie over 1.2 Å from the starting places that they best match: 2 Mo (up to 4.6 Å; 2 lifted by over 1.5 Å, and at most 3.2). New bonds among the surface's own atoms: 1 Mo–Mo.", "r²SCAN+rVV10": -2.67, "RPBE": -2.04, "rev-vdW-DF2": -2.59}, {"member": "bare Nb(110), at 13.0 per nm²", "note": "Back bonds broken in the cell: 22. Added atoms that lie beneath a neighbour: 5. Atoms other than H, N, O, S and halogens that lie over 1.2 Å from the starting places that they best match: 20 Nb (up to 2.9 Å; 4 lifted by over 1.5 Å, and at most 2.1). With so many moved, another matching of the atoms could give far fewer broken and new bonds. New bonds among the surface's own atoms: 15 Nb–Nb.", "r²SCAN+rVV10": -3.55, "RPBE": -2.76, "rev-vdW-DF2": -3.28}, {"member": "bare W(110), at 14.2 per nm²", "note": "Back bonds broken in the cell: 6. Added atoms that lie beneath a neighbour: 1. Atoms other than H, N, O, S and halogens that lie over 1.2 Å from the starting places that they best match: 1 W (up to 4.3 Å; 1 lifted by over 1.5 Å, and at most 4.1).", "r²SCAN+rVV10": -2.64, "RPBE": -2.05, "rev-vdW-DF2": -2.54}], "agreement": {"margin": 0.03, "all methods": {"on_each_member's_sign": {"agree": 3, "disagree": 0}, "on_each_pair's_order": {"agree": 2, "disagree": 0, "too_close_to_tell": 1}}, "RPBE against r²SCAN+rVV10": {"on_each_member's_sign": {"agree": 3, "disagree": 0}, "on_each_pair's_order": {"agree": 2, "disagree": 0, "too_close_to_tell": 1}, "mean_difference": 0.67, "mean_absolute_difference_as_percent_of_the_mean_size": 22.7, "mean_absolute_difference_in_changes_between_members_as_percent_of_their_mean_size": 22.0}, "rev-vdW-DF2 against r²SCAN+rVV10": {"on_each_member's_sign": {"agree": 3, "disagree": 0}, "on_each_pair's_order": {"agree": 2, "disagree": 0, "too_close_to_tell": 1}, "mean_difference": 0.15, "mean_absolute_difference_as_percent_of_the_mean_size": 5.1, "mean_absolute_difference_in_changes_between_members_as_percent_of_their_mean_size": 20.9}}}, {"quantity": "the change of the work function, in eV", "methods_and_checks": ["r²SCAN+rVV10, on the lowest structures that a search on learned potentials and DFT's relaxations found. A mean or a change counts from the starting surface. RPBE and rev-vdW-DF2 are single points on the r²SCAN+rVV10 structures and lattice, and of those only rev-vdW-DF2 has dispersion. The cell keeps the untreated lattice, so a modified layer can be strained. Energies have no zero-point, thermal or spin–orbit terms, and none is a barrier. Against measurements, r²SCAN+rVV10 overbound atoms on metals by a mean 12% of their bonds (28% for halogens), where RPBE erred by 5%, and its shifts of levels were off by 38%. Both missed our marks. A rebuilt layer's shift of levels depends on the structure that its search ended in, which all the methods share. In 76 such layers a second search moved it by a mean 22% (0.24 eV) in r²SCAN+rVV10, and by up to 2 eV, with a change of sign. It moved 78 plain overlayers' shifts by a mean 4%, and seven of those by 0.05 to 0.5 eV."], "members": [{"member": "bare Mo(110), at 14.3 per nm²", "r²SCAN+rVV10": 0.83, "RPBE": 0.87, "rev-vdW-DF2": 0.72}, {"member": "bare Nb(110), at 13.0 per nm²", "r²SCAN+rVV10": -0.57, "RPBE": -0.44, "rev-vdW-DF2": -0.42}, {"member": "bare W(110), at 14.2 per nm²", "r²SCAN+rVV10": 1.54, "RPBE": 1.53, "rev-vdW-DF2": 1.37}], "agreement": {"margin": 0.03, "all methods": {"on_each_member's_sign": {"agree": 3, "disagree": 0}, "on_each_pair's_order": {"agree": 3, "disagree": 0}}, "RPBE against r²SCAN+rVV10": {"on_each_member's_sign": {"agree": 3, "disagree": 0}, "on_each_pair's_order": {"agree": 3, "disagree": 0}, "mean_difference": 0.0533, "mean_absolute_difference_as_percent_of_the_mean_size": 6.1, "mean_absolute_difference_in_changes_between_members_as_percent_of_their_mean_size": 6.6}, "rev-vdW-DF2 against r²SCAN+rVV10": {"on_each_member's_sign": {"agree": 3, "disagree": 0}, "on_each_pair's_order": {"agree": 3, "disagree": 0}, "mean_difference": -0.0433, "mean_absolute_difference_as_percent_of_the_mean_size": 14.6, "mean_absolute_difference_in_changes_between_members_as_percent_of_their_mean_size": 15.2}}}]}